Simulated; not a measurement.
{"title": "H(g) + H* → H₂(g), at a surface Sn atom next to Ge on H-covered Ge(001)-2×1", "sort": "abstraction by a radical", "process": "epitaxy on Ge from the vapour, or its doping, pretreatment or contamination", "equation": "H(g) + H* → H₂(g)", "surface": "H-covered Ge(001)-2×1: rows of dimers, eight to a cell. Each dangling bond bears H. The site is the two atoms of one dimer (Sn and Ge), which each bear H. The step takes place at the first of those two atoms. In the equation, * marks a group on the surface.", "molecules": ["atomic hydrogen"], "series": [{"series": "abstraction by a radical, as the site's atoms change (reaction: H(g) + H* → H₂(g); crystal: Ge; face: (001)-2×1; cover of the other sites: H)", "what_changes": "the site's atoms", "here": "at a surface Sn atom next to Ge"}, {"series": "abstraction by a radical, as the reaction changes (crystal: Ge; face: (001)-2×1; cover of the other sites: H; at a surface Sn atom next to Ge)", "what_changes": "the reaction", "here": "H(g) + H* → H₂(g)"}], "method": {"slab": "The slab has 7 atomic layers, and was built at the bulk's r²SCAN+rVV10 lattice constants. Its lowest two layers are held, as is the underside's ending of H. The top's reconstruction and cover were chosen, and weren't tested against others. For this record DFT relaxed all but the 64 held atoms of the slab's 160 (SnGe₁₁₁H₄₈), in a periodic cell of 16.00 by 16.00 Å at 90° (2.56 nm²) that is 27.5 Å high.", "dft": "Plane-wave PAW DFT in our DFT code, with a cutoff of 510 eV (around which the plane waves fade out), the single k-point (0.25, 0.25), Gaussian smearing of 0.02 eV and a dipole correction. Each gas is one molecule in a box, at the same cutoff. Structures were converged on r²SCAN+rVV10's own forces, to 0.03 eV/Å unless a doubt says otherwise, by our optimiser, in which a learned potential only chooses the next point. Each energy is then a single point with a search for lower electronic states, magnetic ones included. The values in HSE06-D3(BJ), rev-vdW-DF2 and RPBE are such single points on r²SCAN+rVV10's structures, and not those methods' own minima or saddles. RPBE has no dispersion term, so can put a state that dispersion binds, as it does a large adsorbed molecule, far too high.", "search": "Paths were searched with the potential PET-MAD (PET-MAD-S 1.6, learned from r²SCAN without spin), with D3(BJ) added. From 1 choice of reacting atoms it relaxed 80 poses with the bonds half made, tried to climb from 16 of them to saddles, and drove the bonds from 10 other starts, and found 10 paths, repeats included. One of the lowest paths was then tried in DFT. A lower path, or another reaction altogether, may exist. Any barrier between the gas and the path's start wasn't searched for in DFT.", "clusters": "A value “on a cluster” is the slab's in HSE06-D3(BJ), plus the named method's less HSE06-D3(BJ)'s on H11Ge3Sn, which is cut from each structure around the reacting atoms, with H on its 8 cut bonds. A gas is its own cluster. Those runs are our DFT code's, all-electron and scalar-relativistic, with the functionals in x2c-TZVPPall with added diffuse functions, and with no counterpoise correction. CCSD(T) is on restricted Hartree–Fock orbitals, with a frozen core and frozen natural orbitals, in x2c-TZVPPall, and MP2 adds the step to x2c-QZVPPall with diffuse functions, without extrapolating. Whatever the cluster leaves out, such as most of a molecule's binding by dispersion, stays the hybrid's. As a test of the cut, the change from r²SCAN+rVV10 to HSE06-D3(BJ) in the reaction energy differs by 0.01 eV between cluster and slab, or 0% of that value.", "zero_point_terms": "They are harmonic, from the vibrations of 7 atoms at and around the reacting bonds, with all the others held. Each is for r²SCAN+rVV10's own states, and needn't suit a method whose value is between others.", "warnings": "The optimiser's points go through the program's interface for dynamics, which can warn of a trajectory's energy whenever the search jumps to an unrelated structure. A real change of electronic state at a given structure shows against its single point, and is then listed as a doubt."}, "known_errors": ["This sort of step missed our check against measurements. Against 3 measured activation energies for an H atom to take hydrogen from silicon or diamond, with zero-point terms added and the lowest of our mechanisms for each, r²SCAN+rVV10 was off by 0.15 eV on average (131% of their mean size), and too low in each. Most of that error is diamond's, as silicon has almost no barrier.", "In 94 random steps of this kind, a second search with two to four times the tries found a path more than 0.1 eV lower, or one with no barrier, in 6, where barriers averaged 1.0 eV. Six slower ones hadn't ended, and neither search can find a mechanism that wasn't among its routes.", "On our structures, mostly of non-metals, VASP's single points repeated 133 of r²SCAN+rVV10's barriers to 0.008 eV on average (1% of their mean size), and 159 reaction energies to 0.012 eV (1%). A finer k-mesh moved such values by under 0.01 eV on average (under 1%), and by 0.17 eV at most.", "Energies are electronic ones, extrapolated to no smearing, with no zero-point, thermal or entropy terms and no spin–orbit coupling. They hold for this slab and coverage, and the slab's size wasn't varied for this case."], "reacting_bonds": {"site_and_mechanism": "the radical bonds to the H atom", "bonds_to_form": ["H161–H159"], "bonds_to_break": ["Sn11–H159"]}, "outcome": "No barrier was found along this path. DFT followed it downhill to the reacted state. It starts 0.04 eV below the reactants apart, with the gas's nearest atom 2.4 Å from one of the surface's.", "values": [{"quantity": "barrier from the path's start to its end", "definition": "No saddle was found, in r²SCAN+rVV10. The other methods didn't test that.", "eV": {"r²SCAN+rVV10": 0.0}}, {"quantity": "reaction energy", "definition": "The energy of the products apart less that of the reactants apart. It's negative where the step releases energy. The surface after was relaxed from this path's end, and may not be in its lowest form.", "eV": {"r²SCAN+rVV10": -1.83, "CCSD(T) on a cluster": -1.77, "HSE06-D3(BJ)": -1.71, "rev-vdW-DF2": -2.03, "RPBE": -1.96, "ωB97M-V on a cluster": -1.75}, "agreement": "The slab's 3 methods with dispersion agree on the sign, and span 0.32 eV, or 17% of r²SCAN+rVV10's value. RPBE, without dispersion, has the same sign as r²SCAN+rVV10.", "zero_point_term_to_add_eV": {"r²SCAN+rVV10": 0.1}}, {"quantity": "reaction energy before anything leaves", "definition": "The energy of the path's end less that of the reactants apart.", "eV": {"r²SCAN+rVV10": -1.85, "CCSD(T) on a cluster": -1.79, "HSE06-D3(BJ)": -1.75, "rev-vdW-DF2": -2.06, "RPBE": -1.96, "ωB97M-V on a cluster": -1.77}, "agreement": "The slab's 3 methods with dispersion agree on the sign, and span 0.31 eV, or 17% of r²SCAN+rVV10's value. RPBE, without dispersion, has the same sign as r²SCAN+rVV10.", "zero_point_term_to_add_eV": {"r²SCAN+rVV10": 0.14}}, {"quantity": "desorption energy of what leaves", "definition": "The energy of the products apart less that of the path's end. It includes the surface's relaxation afterwards, and no barrier to it was searched for.", "eV": {"r²SCAN+rVV10": 0.02, "CCSD(T) on a cluster": 0.02, "HSE06-D3(BJ)": 0.04, "rev-vdW-DF2": 0.03, "RPBE": 0.0, "ωB97M-V on a cluster": 0.02}, "agreement": "The slab's 3 methods with dispersion agree on the sign, and span 0.02 eV.", "zero_point_term_to_add_eV": {"r²SCAN+rVV10": -0.04}}], "states": {"about": "All of these are r²SCAN+rVV10's, unless a key names another method. An atom's number is its place in the cell, and a bonded neighbour is any atom within about 1.3 times the sum of the covalent radii, which at a saddle can be a mere contact. Energies count from the surface before the step, with any arriving gas far away. Stiff vibrations are the harmonic ones above 1300 cm⁻¹, of the atoms around the reacting bonds alone. Bader's charges are left out where their basins were doubtful, and on a slab with covalent bonds between like atoms, where their signs can mislead. Löwdin's are on another scale, and are too positive by the electrons that their orbitals miss, as their mean shows. Atoms' moments are Hirshfeld's. A slab's gap and edges are those of the whole thin slab at its k-points, surface states and underside included, so they aren't the material's own. Those points omit Γ, so they can overstate even the slab's gap, and serve only to compare states. Where a molecule has no bound empty level, its LUMO is a state of its box. The dipole is the whole cell's, and is positive where its positive end is on top.", "in_order": [{"state": "the surface before the step", "is": "a minimum", "lengths_Å": {"Sn11–H159": 1.72}, "stiff_vibrations_per_cm": [1851, 2051], "bonded_neighbours_Å": {"Sn11": "H159 1.72, Ge23 2.61, Ge27 2.61, Ge12 2.67", "H159": "Sn11 1.72"}, "loewdin_charges_e": {"Sn11": 0.34, "H159": -0.07, "mean of all atoms": 0.03}, "gap_eV": {"r²SCAN+rVV10": 1.78, "HSE06-D3(BJ)": 2.17}, "band_edges_from_the_vacuum_eV": {"r²SCAN+rVV10": {"highest_filled": -5.12, "lowest_empty": -3.34}, "HSE06-D3(BJ)": {"highest_filled": -5.29, "lowest_empty": -3.12}}, "dipole_e_Å": 0.19}, {"state": "the arriving gas", "is": "an atom of H", "bonded_neighbours_Å": {"H161": "none"}, "loewdin_charges_e": {"H161": 0.0, "mean of all atoms": 0.0}, "moments_muB": {"molecule": 1.0, "H161": 1.0}}, {"state": "the path's start", "is": "no minimum, but the point from which DFT's free relaxation began, as the potential's search placed it", "energy_eV": -0.04, "lengths_Å": {"H161–H159": 2.4, "Sn11–H159": 1.73}}, {"state": "the path's end", "is": "a minimum", "energy_eV": -1.85, "lengths_Å": {"H161–H159": 0.74, "Sn11–H159": 3.53}, "stiff_vibrations_per_cm": [2049, 4398], "bonded_neighbours_Å": {"Sn11": "Ge23 2.64, Ge27 2.64, Ge12 2.70", "H159": "H161 0.74", "H161": "H159 0.74"}, "loewdin_charges_e": {"Sn11": 0.21, "H159": 0.03, "H161": 0.05, "mean of all atoms": 0.03}, "moments_muB": {"cell": 1.0, "Sn11": 0.51}, "gap_eV": {"r²SCAN+rVV10": 0.76, "HSE06-D3(BJ)": 1.05}, "dipole_e_Å": 0.2}, {"state": "the surface after the step", "is": "a minimum", "stiff_vibrations_per_cm": [2049], "bonded_neighbours_Å": {"Sn11": "Ge27 2.64, Ge23 2.64, Ge12 2.70"}, "loewdin_charges_e": {"Sn11": 0.21, "mean of all atoms": 0.03}, "moments_muB": {"cell": 1.0, "Sn11": 0.53}, "gap_eV": {"r²SCAN+rVV10": 0.76, "HSE06-D3(BJ)": 1.06}, "band_edges_from_the_vacuum_eV": {"r²SCAN+rVV10": {"highest_filled": -5.01, "lowest_empty": -4.25}, "HSE06-D3(BJ)": {"highest_filled": -5.16, "lowest_empty": -4.1}}, "dipole_e_Å": 0.2}, {"state": "the leaving gas", "is": "a molecule of H₂", "lengths_Å": {"H161–H159": 0.74}, "stiff_vibrations_per_cm": [4428], "bonded_neighbours_Å": {"H159": "H161 0.74", "H161": "H159 0.74"}, "loewdin_charges_e": {"H159": 0.04, "H161": 0.04, "mean of all atoms": 0.04}, "homo_lumo_gap_eV": {"r²SCAN+rVV10": 10.91, "HSE06-D3(BJ)": 11.49}}]}, "structures": {"about": "Positions in Å of the reacting groups and the atoms that hold them, with the vacuum along +z. The slab is periodic in its plane, so two bonded atoms may be printed a cell apart. The minima and saddles are r²SCAN+rVV10's.", "the path's start": "Sn11 8.74 8.00 15.55; Ge12 11.40 8.00 15.39; Ge23 8.09 5.93 14.09; Ge27 8.09 10.07 14.09; H159 8.14 8.00 17.17; H161 8.06 8.01 19.57", "the path's end": "Sn11 8.71 8.00 15.62; Ge12 11.40 8.00 15.40; Ge23 8.08 5.95 14.09; Ge27 8.08 10.05 14.09; H159 7.08 8.69 18.67; H161 6.75 8.68 19.33"}, "run_times": ["relaxations with the learned potential PET-MAD and D3(BJ) (160 atoms): 27 s on 8 vCPUs (AMD EPYC).", "search for the step's paths with the learned potential PET-MAD and D3(BJ) (161 atoms): 1,050 s on 16 vCPUs (Intel Xeon).", "r²SCAN+rVV10 relaxation in our DFT code, with the learned potential PET-MAD choosing the steps, 2 runs (159 to 160 atoms): 201 to 680 s each on 16 vCPUs (AMD EPYC, Intel Xeon 6975P-C).", "r²SCAN+rVV10 single point in our DFT code, with a search for lower electronic states, 4 runs (159 to 161 atoms): 228 to 1,888 s each on 16 vCPUs (AMD EPYC, Intel Xeon).", "r²SCAN+rVV10 relaxation of a molecule in our DFT code, with the learned potential PET-MAD choosing the steps, 2 runs (1 to 2 atoms): 29 to 35 s each on 8 vCPUs (AMD EPYC, Intel Xeon).", "r²SCAN+rVV10 single point of a molecule in our DFT code, with a search for lower electronic states, 2 runs (1 to 2 atoms): 30 to 34 s each on 8 vCPUs (AMD EPYC, Intel Xeon).", "r²SCAN+rVV10 search for saddles and their ends in our DFT code, with the learned potential PET-MAD choosing the steps (161 atoms): 6,350 s on 16 vCPUs (Intel Xeon).", "rev-vdW-DF2 single point of a molecule in our DFT code, with a search for lower electronic states, 2 runs (1 to 2 atoms): 10 s each on 8 vCPUs (AMD EPYC, AMD EPYC 9755).", "RPBE single point of a molecule in our DFT code, with a search for lower electronic states, 2 runs (1 to 2 atoms): 5 to 7 s each on 8 vCPUs (AMD EPYC, AMD EPYC 9755).", "HSE06-D3(BJ) single point of a molecule in our DFT code, with a search for lower electronic states, 2 runs (1 to 2 atoms): 8 to 9 s each on 8 vCPUs (AMD EPYC, AMD EPYC 9755).", "rev-vdW-DF2 single point in our DFT code, with a search for lower electronic states (160 atoms): 245 s on 16 vCPUs (AMD EPYC).", "RPBE single point in our DFT code, with a search for lower electronic states (160 atoms): 249 s on 16 vCPUs (Intel Xeon).", "a run of our DFT code that needed more memory (160 atoms): 667 s on 16 vCPUs (Intel Xeon).", "HSE06-D3(BJ) single point in our DFT code, with a search for lower electronic states (160 atoms): 2,155 s on 32 vCPUs (Intel Xeon).", "rev-vdW-DF2 single points on 2 structures in our DFT code, with a search for lower electronic states (161 atoms): 965 s on 16 vCPUs (AMD EPYC 9755).", "RPBE single points on 2 structures in our DFT code, with a search for lower electronic states (161 atoms): 801 s on 16 vCPUs (Intel Xeon).", "HSE06-D3(BJ) single points on 2 structures in our DFT code, with a search for lower electronic states (161 atoms): 80 s on one H100.", "r²SCAN+rVV10 force constants by finite differences in our DFT code, 3 runs (159 to 161 atoms): 1,401 to 3,239 s each on 16 vCPUs (AMD EPYC, Intel Xeon).", "r²SCAN+rVV10 force constants by finite differences in our DFT code, 2 runs (1 to 2 atoms): 24 to 28 s each on 8 vCPUs (AMD EPYC, AMD EPYC 9755).", "single points of a molecule or a capped cluster in HSE06-D3(BJ), ωB97M-V, r²SCAN+rVV10, in a triple-zeta basis, in our DFT code, 5 runs (1 to 15 atoms): 3 to 43 s each on 8 vCPUs (AMD EPYC, AMD EPYC 9755).", "CCSD(T) of a molecule or a capped cluster in a triple-zeta basis, with MP2 in a quadruple-zeta one, in our DFT code, 3 runs (13 to 15 atoms): 44 to 457 s each on 16 vCPUs (Intel Xeon).", "CCSD(T) of a molecule or a capped cluster in a triple-zeta basis, with MP2 in a quadruple-zeta one, in our DFT code, 2 runs (1 to 2 atoms): 2 to 6 s each on 8 vCPUs (AMD EPYC)."]}